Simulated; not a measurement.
{"formula": "Cs2HgI2F2", "space_group": "I4/mmm", "property": "orbital make-up of the electronic states", "method": {"name": "r²SCAN+rVV10, with Löwdin's projections of the states", "program": "our DFT code", "known_error": "In our tests on 61 crystals, our DFT code and VASP agreed within 0.05 eV on a centre and 1 point on a share nine times in ten, but another choice of orbitals often changes a share by 10 to 60% of itself, and typically moves a centre by 0.1 eV, or by 0.3 for an early metal's d and 0.7 for a metal's p."}, "notes": ["Our DFT code projects the states on free atoms' orbitals, made orthogonal by Löwdin's method, and our own script averages over energy, so counts and shares are approximate.", "A shell's centre is the mean energy of the middle 80% of its filled states, over all its element's atoms, and its marks are the means around their 10% and 90% points. Its count includes its share of the bonds, so a formally empty shell has one too.", "What a shell has below the lowest energy that is counted, as in the 2s bands of N, O and F, is left out, so its count can be short.", "Energies are from the valence-band top, and states are counted down to −12 eV, or −17 for Cs 5p and Hg 5d. A shell may have gaps between its marks, so its centre is a mean and needn't be a level. Weight in a distant band can pull a mark far out, and the centre too.", "The shares of the highest filled and the lowest empty state are means over any states that are degenerate with them. Those within 0.3 eV can differ, since a flatter band nearby can outweigh that state.", "The empty d shell of Cs isn't projected on, so the other atoms' shares take in part of that weight.", "These states are calculated without spin–orbit coupling, which would split Cs 5p, Hg 5d and I 5p.", "The remaining notes are on the crystal's structure and ground state.", "The gap of a halide in r²SCAN+rVV10 is typically 25 to 35% too narrow, by our tests.", "With spin–orbit coupling a gap in r²SCAN+rVV10 is usually too narrow, so it needn't be nearer the real one than the gap without."], "caution": "Some of these results are doubtful; see the notes after them.", "values": {"filled_shells": {"Cs 5p": {"electrons_per_atom": 6.0, "centre_eV": -6.42, "lower_mark_eV": -7.0, "upper_mark_eV": -5.6}, "Hg 5d": {"electrons_per_atom": 10.0, "centre_eV": -5.12, "lower_mark_eV": -5.6, "upper_mark_eV": -3.8}, "I 5p": {"electrons_per_atom": 5.5, "centre_eV": -0.85, "lower_mark_eV": -2.9, "upper_mark_eV": -0.3}, "F 2p": {"electrons_per_atom": 5.8, "centre_eV": -1.81, "lower_mark_eV": -3.5, "upper_mark_eV": -0.9}}, "shares_within_0.3_eV_of_the_valence_band_top_percent": {"I 5p": 69, "F 2p": 20, "Hg 5d": 7, "the rest": 4}, "shares_within_0.3_eV_of_the_conduction_band_bottom_percent": {"I 5p": 35, "F 2p": 2, "Hg 5d": 1, "the rest": 63}, "shares_of_the_highest_filled_state_percent": {"I 5p": 49, "F 2p": 34, "Hg 5d": 14, "the rest": 3}, "shares_of_the_lowest_empty_state_percent": {"I 5p": 34, "Hg 5d": 2, "the rest": 64}}, "structure": {"cell": {"a": 5.104, "c": 16.925}, "sites": [["Cs", "4e", 0, 0, 0.3941], ["Hg", "2a", 0, 0, 0], ["I", "4e", 0, 0, 0.1632], ["F", "4c", 0, 0.5, 0]], "relaxed_in": "r²SCAN+rVV10", "starting_structure": "a calculated one from the Alexandria database"}, "ground_state": {"method": "r²SCAN+rVV10", "program": "our DFT code", "energy_above_hull_meV_per_atom": 19, "magnetic_order": "none"}, "notes_on_the_results": {"notes": ["The highest energy at which Cs 5p holds most of the states is −5.92 eV, and the next band begins 0.25 eV above that.", "The rest of the states lies in shells that aren't named, such as most elements' outer s, or in no orbital, as between the atoms. At the conduction-band bottom it is so large that the named shells are a poor description. Most metals' empty p shells aren't projected on, so their neighbours' counts and shares take in part of that weight.", "The remaining notes are on the crystal's structure and ground state.", "The crystal lies 19 meV per atom above another structure of this formula, one from our own calculations in space group P2_1/m."]}, "run_times": {"this_property": ["Our DFT code, r²SCAN+rVV10 single point with density of states (7 atoms, 5×5×5 k-mesh, 12×12×12 k-mesh for the density of states): 17 s on 16 vCPUs (Intel Xeon)."]}}